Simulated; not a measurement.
{"formula": "BaCdAs2O7", "space_group": "P-1", "property": "elastic stiffness", "method": {"name": "r²SCAN, from the stresses under strains of about 1% with the atoms relaxed, at 0 K", "program": "dft", "known_error": "In our tests of r²SCAN on semiconductors and insulators without moments, the bulk modulus was typically 6% from the measured one (167 crystals), and the shear modulus 4%, mostly too high (57)."}, "notes": ["The constants are the independent ones, in Voigt's notation, with x along a and y in the plane of a and b.", "The first three moduli are a polycrystal's, as Hill's means of Reuss's and Voigt's bounds, and they give the sound speeds and the Debye temperature. The hydrostatic bulk modulus is a single crystal's, in the limit of zero pressure. The minimum conductivity is Cahill's estimate of what vibrations alone would carry in the same solid fully disordered, at high temperature, and isn't the crystal's.", "An elastically stable crystal can still have unstable vibrations.", "The remaining notes are on the crystal's structure and ground state.", "The gap in r²SCAN is typically 20 to 30% too narrow, by our tests."], "structure": {"cell": {"a": 5.832, "b": 7.311, "c": 7.751, "alpha": 100.27, "beta": 90.7, "gamma": 97.48}, "sites": [["Ba", "2i", 0.1994, 0.2748, 0.4309], ["Cd", "2i", 0.1862, 0.1647, 0.8979], ["As", "2i", 0.2898, 0.6691, 0.8994], ["As", "2i", 0.3152, 0.777, 0.3144], ["O", "2i", 0.0922, 0.819, 0.891], ["O", "2i", 0.0955, 0.9048, 0.3174], ["O", "2i", 0.2146, 0.4569, 0.7796], ["O", "2i", 0.2841, 0.6161, 0.1138], ["O", "2i", 0.2877, 0.6459, 0.4697], ["O", "2i", 0.4223, 0.098, 0.6757], ["O", "2i", 0.4416, 0.2284, 0.1249]], "relaxed_in": "r²SCAN", "starting_structure": "a calculated one from the Materials Project"}, "values": {"bulk_modulus_GPa": 65.3, "shear_modulus_GPa": 27.3, "young_modulus_GPa": 71.8, "poisson_ratio": 0.32, "elastically_stable": true, "elastic_constants_GPa": {"C11": 144, "C12": 41.2, "C13": 51.0, "C22": 116, "C23": 33.0, "C33": 97.7, "C44": 23.2, "C55": 32.0, "C66": 16.5, "C14": -3.8, "C15": -1.7, "C16": 1.7, "C24": 7.0, "C25": 0.5, "C26": -4.0, "C34": 6.8, "C35": -7.8, "C36": -2.2, "C45": 1.2, "C46": 1.4, "C56": -4.7}, "density_g_per_cm3": 5.27, "hydrostatic_bulk_modulus_GPa": 62.9, "bulk_modulus_bounds_GPa": [62.9, 67.6], "shear_modulus_bounds_GPa": [24.7, 29.9], "universal_anisotropy_index": 1.1, "bulk_over_shear_modulus": 2.39, "young_moduli_along_x_y_z_GPa": [107, 97.4, 71.7], "linear_compressibilities_along_x_y_z_per_TPa": [2.49, 5.93, 7.47], "longitudinal_sound_speed_km_per_s": 4.39, "transverse_sound_speed_km_per_s": 2.27, "mean_sound_speed_km_per_s": 2.55, "debye_temperature_K": 310, "minimum_lattice_thermal_conductivity_W_per_m_K": 0.83}, "ground_state": {"method": "r²SCAN", "program": "dft", "energy_above_hull_meV_per_atom": 0, "magnetic_order": "none"}, "run_times": {"this_property": ["r²SCAN relaxation in a fixed cell for the elastic constants, 13 runs (22 atoms, 60 k-points): from 16 s (4 steps) to 31 s (7 steps) on 16 vCPUs (AMD EPYC), summing to 5.4 min."]}}